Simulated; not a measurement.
{"formula": "LiCrGeO4", "space_group": "Imma", "property": "electric field gradients and quadrupole couplings", "method": {"name": "r²SCAN+U (U = 1 eV on Cr)", "program": "dft", "known_error": "In our tests on 74 crystals, none a known magnet or with a U, 83 quadrupole couplings lay typically 10% from the measured ones, but small ones can be far off, and in four salts with nearly degenerate d orbitals Fe's Mössbauer splittings were mostly 1.6 to 3 times too large."}, "notes": ["The gradients are for atoms at rest. Vzz is the tensor's principal value of largest size. A coupling is the size of eQVzz/h, for the isotope's tabulated quadrupole moment Q (Stone, IAEA, INDC(NDS)-0833, 2021). A site's number counts its element's sites in the structure's order.", "The gradients are those of the magnetic state, whose order, uneven filling of the orbitals or slight distortion can give a site a gradient or an asymmetry that the structure's symmetry forbids. Where it makes a site's atoms differ, the largest is given. An NQR line leaves out the hyperfine field of that order, which would split it.", "The remaining notes are on the crystal's structure and ground state.", "In our tests on oxides, the gap in r²SCAN with a U missed measured ones by 0.5 eV on average, and was about as often too wide as too narrow.", "r²SCAN+U can choose the wrong magnetic order, or give one to a crystal that really has none."], "caution": "Some of these results are doubtful; see the notes after them.", "values": {"sites": {"Li": {"Vzz_1e21_V_per_m2": -0.027, "asymmetry": 0.31, "Vzz_axis": "along c", "isotope": "7Li", "quadrupole_coupling_size_MHz": 0.026, "highest_NQR_line_MHz": 0.013}, "Cr": {"Vzz_1e21_V_per_m2": 2.48, "asymmetry": 0.63, "isotope": "53Cr", "quadrupole_coupling_size_MHz": 8.99, "highest_NQR_line_MHz": 4.79}, "Ge": {"Vzz_1e21_V_per_m2": -5.39, "asymmetry": 0.63, "isotope": "73Ge", "quadrupole_coupling_size_MHz": 25.5, "highest_NQR_line_MHz": 4.12}, "O1": {"Vzz_1e21_V_per_m2": -4.71, "asymmetry": 0.87, "isotope": "17O", "quadrupole_coupling_size_MHz": 2.92, "highest_NQR_line_MHz": 0.788}, "O2": {"Vzz_1e21_V_per_m2": 4.97, "asymmetry": 0.64, "isotope": "17O", "quadrupole_coupling_size_MHz": 3.07, "highest_NQR_line_MHz": 0.863}}}, "structure": {"cell": {"a": 5.756, "b": 5.838, "c": 8.253}, "sites": [["Li", "4e", 0, 0.25, 0.6182], ["Cr", "4a", 0, 0, 0], ["Ge", "4c", 0.25, 0.25, 0.25], ["O", "8h", 0, 0.0295, 0.242], ["O", "8i", 0.2321, 0.25, 0.0231]], "relaxed_in": "r²SCAN+U (U = 1 eV on Cr)", "starting_structure": "a calculated one, made by putting other elements into a structure from the Materials Project or the Crystallography Open Database and relaxing it with the learned potential PET-OMat"}, "ground_state": {"method": "r²SCAN+U", "program": "dft", "energy_above_hull_meV_per_atom": 0, "magnetic_order": "antiferromagnetic"}, "notes_on_the_results": {"notes": ["Where the asymmetry is near 1, Vzz's sign and axis say little."]}, "run_times": {"this_property": ["r²SCAN+U single point with electric field gradients (14 atoms, 320 k-points, spin-polarised): 43 s on 16 vCPUs (Intel Xeon)."]}}